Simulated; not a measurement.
{"formula": "BiMg2ScO6", "space_group": "R3", "property": "relaxed structure and formation energy", "method": {"name": "r²SCAN", "program": "dft", "known_error": "On oxides and halides in our tests, it missed measured formation enthalpies by 0.07 eV per atom and volumes by 1% on average. Its competing phases and elements may have used any of our builds. Put on one zero, their energies agreed within 0.13 meV per atom in nine of ten, but about one magnetic run in fifty ended in another state."}, "notes": ["A learned potential took the relaxation's first steps, and DFT finished it. No distortion of lower symmetry was looked for, except any that an order of spins or orbitals brings, so the crystal may be unstable against one.", "The values with spin–orbit coupling rest on a further run, with no atom moved. All the others leave it out. In our tests on four compounds of Pb, formation energies lay 0.12 eV per atom below measured enthalpies on average without the coupling, and 0.03 below with it.", "The hull is built from a list of measured and predicted phases of these elements, in the same method. Most of those were relaxed by a learned potential and then loosely by DFT, which in a few left the potential's cell as it was.", "In our tests the cohesive energies of 22 transition metals missed by 0.4 eV per atom on average, and a compound carries its elements' errors in proportion.", "Without spin–orbit coupling, which lowers free atoms of Tl, Pb, Bi and Po, the cohesive energy is too high.", "A label such as Mg1 counts that element's sites, in the structure's order.", "Our list of phases has no other structure of this formula, so none was compared.", "The gap in r²SCAN is typically 20 to 30% too narrow, by our tests."], "structure": {"cell": {"a": 5.294, "c": 14.24}, "sites": [["Bi", "3a", 0, 0, 0], ["Mg", "3a", 0, 0, 0.2075], ["Mg", "3a", 0, 0, 0.7069], ["Sc", "3a", 0, 0, 0.4955], ["O", "9b", 0.034, 0.6692, 0.7683], ["O", "9b", 0.0336, 0.3659, 0.2687]], "relaxed_in": "r²SCAN", "before_relaxation": {"source": "a calculated one from the Alexandria database", "space_group": "R3", "cell": {"a": 5.361, "c": 14.424}, "sites": [["Bi", "3a", 0, 0, 0], ["Mg", "3a", 0, 0, 0.2075], ["Mg", "3a", 0, 0, 0.7071], ["Sc", "3a", 0, 0, 0.4952], ["O", "9b", 0.0329, 0.6692, 0.7691], ["O", "9b", 0.0373, 0.3669, 0.2687]]}}, "values": {"formation_energy_eV_per_atom": -2.486, "energy_above_hull_meV_per_atom": 5, "cohesive_energy_eV_per_atom": 5.16, "band_gap_eV": 2.58, "gap_is_direct": false, "least_direct_gap_eV": 2.65, "density_g_per_cm3": 5.74, "volume_Å3_per_atom": 11.52, "magnetic_order": "none", "formation_energy_with_spin_orbit_eV_per_atom": -2.44, "band_gap_with_spin_orbit_eV": 2.6, "least_direct_gap_with_spin_orbit_eV": 2.67, "dimensions_of_bonding": 3, "is_polar": true, "nearest_neighbours_Å": {"Mg–O": 2.04, "Sc–O": 2.06, "Bi–O": 2.08}, "neighbours": {"Bi": "6 O (3 at 2.08 and 3 at 2.15 Å) [BiO₆ octahedron, angles 80 to 102°]", "Mg1": "6 O (3 at 2.05 and 3 at 2.19 Å) [MgO₆ octahedron, angles 78 to 103°]", "Mg2": "6 O (3 at 2.04 and 3 at 2.18 Å) [MgO₆ octahedron, angles 78 to 103°]", "Sc": "6 O (3 at 2.06 and 3 at 2.20 Å) [ScO₆ octahedron, angles 78 to 104°]", "O1": "2 Mg at 2.04 and 2.19 Å, 1 Sc at 2.06 Å and 1 Bi at 2.15 Å", "O2": "2 Mg at 2.05 and 2.18 Å, 1 Bi at 2.08 Å and 1 Sc at 2.20 Å"}, "shortest_distances_of_other_pairs_Å": {"Bi–Mg": 2.95, "Mg–Sc": 3.01, "Bi–Sc": 3.83, "Mg–Mg": 3.86}, "lowest_mixture_of_other_formulas": [{"formula": "Bi2Mg4O9", "space_group": "P-3c1", "share_of_atoms": 0.75, "formation_energy_eV_per_atom": -2.036, "structure_is_from": "Alexandria"}, {"formula": "Sc2O3", "space_group": "Ia-3", "share_of_atoms": 0.25, "formation_energy_eV_per_atom": -3.857, "structure_is_from": "the Materials Project"}], "energy_above_that_mixture_meV_per_atom": 5}, "notes_on_the_results": {"notes": ["Through its 6 O, Bi shares a face with 1 Mg, edges with 3 Mg, and corners with 3 Mg and 6 Sc. Through its 6 O, Mg1 shares a face with 1 Bi, edges with 3 Sc, and corners with 3 Bi and 6 Mg (Mg–O–Mg 132°). Through its 6 O, Mg2 shares a face with 1 Sc, edges with 3 Bi, and corners with 6 Mg (Mg–O–Mg 132°) and 3 Sc. Through its 6 O, Sc shares a face with 1 Mg, edges with 3 Mg, and corners with 6 Bi and 3 Mg.", "The formation energy is relative to rhombohedral Bi, hcp Mg, hcp Sc (ferromagnetic in r²SCAN, unlike the real metal; the moments lower that metal by about 40 meV per Sc atom) and O₂ molecules.", "No moments survive from a start with parallel spins.", "The band gap is indirect, from a point near k = (0.12, 0.22, 0.05) to Γ. The least direct gap lies at Γ. Here k is in the reciprocal axes of the conventional cell."]}, "run_times": {"relaxation_and_ground_state": ["The learned potential PET-MAD, first guess at the structure, which DFT may not use (10 atoms): 12 s on 4 vCPUs (AMD EPYC).", "r²SCAN single point, 3 runs (10 atoms): from 7 s (4×4×4 k-mesh) to 15 s (7×7×7 k-mesh) on 4 vCPUs (AMD EPYC), summing to 37 s.", "r²SCAN relaxation (10 atoms, 98 k-points, 5 steps): 13 s on 4 vCPUs (AMD EPYC).", "r²SCAN single point with band energies, 3 runs (10 atoms, 98 k-points): from 9 s (bands at 15 k-points) to 15 s (bands at 91 k-points) on 4 vCPUs (AMD EPYC), summing to 35 s.", "r²SCAN+SOC single point with band energies (10 atoms, 4×4×4 k-mesh, bands at 10 k-points): 21 s on 4 vCPUs (AMD EPYC).", "Together these used 7.9 vCPU-minutes."]}}